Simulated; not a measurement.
{"material": "amorphous SiO₂/largely crystalline HfO₂ with an oxide layer of 75% Nb and 25% Ga", "family": "dipole layers between amorphous silica and largely crystalline hafnia", "design": {"dopant": "Ga", "codopant": "Nb", "share": 75}, "added_cations_1e14_per_cm2": {"Ga": 1.81, "Nb": 5.44}, "method": "Learned potentials made this structure. NEP89 quenched the two films, and PET-MAD relaxed them, and then, with every mass set to 25 u, melted the middle of the stack at 5000 K, held it at 3200 K for 4.5 ps, cooled it to 1400 K in 9 ps and then to 100 K, and relaxed it. r²SCAN at 500 eV (PAW, Γ point, dipole correction) then relaxed it for up to 12 steps, towards 0.12 eV/Å. Atoms tagged 0 stayed where the potentials put them, and those tagged 2 moved as one body. The undoped stacks' and crystalline oxides' values were calculated beforehand in the DFT code, with the same PAW files. A threshold shift is the vacuum step of a blank, which is the same stack with a layer of HfO₂, less this stack's.", "check_against_measurements": "This method missed its check: for six elements, differences between mean shifts were 0.32 V off, where 0.25 was allowed and predicting no change gives 0.44. That supports a large change's direction, and not its size. The other quantities are unchecked. No measured shift was compared for Ga. No measured shift was compared for Nb.", "limits": "There is no silicon channel, gate metal or fixed charge, and the layer was put at the interface by hand. The potentials have no explicit long-range electrostatics. PET-MAD's energies favour large dipoles more than r²SCAN's do, so it probably exaggerates differences between layers. The slab's free faces can set its gap. The melt's height is fixed by an assumed volume for each oxide, which the added thickness mostly repeats.", "note": "This is one small glass. Its step scatters from glass to glass by 0.6 to 1.2 V, depending on the layer, so only the mean of many is a prediction. A state's shares are as the DFT code divides it among the atoms, and another division would give other shares.", "zero_of_the_shifts": "The blank only adds HfO₂ to HfO₂, which should shift nothing, yet its vacuum step lies 0.26 ± 0.05 V from that of the stack with no layer, for an unknown cause. So the zero of these shifts is unsure by about that much, and those from the blank were mostly more negative than the measured ones. This layer's mean shift is negative from the blank and positive from the stack with no layer, so the calculation doesn't show which way it moves a threshold.", "threshold_shift_of_all_cells_V": {"mean": -0.053, "standard_error": 0.064, "cells": 125, "mean_from_the_stack_with_no_layer": 0.201}, "r2SCAN": {"vacuum_step_hafnia_less_silica_eV": -0.826, "slab_gap_eV": 3.276, "highest_filled_state_shares": {"O": 0.95, "Si": 0.0, "Hf": 0.04, "Nb": 0.0, "Ga": 0.0}, "lowest_empty_state_shares": {"O": 0.34, "Si": 0.0, "Hf": 0.06, "Nb": 0.59, "Ga": 0.0}, "threshold_shift_V": -0.059, "largest_force_left_eV_per_angstrom": 0.089, "dopants": {"Ga": {"effective_coordination_number": 4.35, "oxygen_bond_angstrom": 1.857, "share_of_its_oxygens_on_Si": 0.22, "share_of_its_oxygens_on_Hf": 0.67}, "Nb": {"effective_coordination_number": 4.51, "oxygen_bond_angstrom": 1.91, "share_of_its_oxygens_on_Si": 0.09, "share_of_its_oxygens_on_Hf": 0.64}}, "Si_O_Si_bridges": 46, "oxygens_on_one_Si": 4, "O_O_bonds": 0}, "structure_from_the_learned_potentials": {"cell_angstrom": [10.5, 10.5, 30.0], "elements": "O Si O O O O Si O O O Si O O Si O O Si Si Si O O Si O O O Si Si O Si O O O Si O O Si Si O O Si O Si O Si O O O O Si Si O O Si O O Si O O Si O O O O O O O Si O O O Si O O O Hf O O O O O Hf O O Hf O O Hf O O O Hf O O O Hf O O O Hf O Hf O O O O O O O O O O O Hf O O Hf Hf Hf O O Hf O O Hf Hf Hf Hf Hf Hf Hf O O O Hf Hf Hf O O O O O O Hf O O O O O O O O O O Nb O Ga O Nb Nb Nb O O Nb O O Nb O Ga O O", "tags": "01001000101100110111010010110011010010011000100000010010000101110110111111221222111211221221211221211122211212222211212222212122211111112111121211111111111111111111111111", "positions_angstrom": [[7.891, 5.193, 6.615], [9.365, 1.816, 10.64], [6.822, 0.282, 8.344], [1.609, 0.13, 8.295], [1.76, 2.085, 10.521], [0.536, 1.276, 6.174], [8.693, 3.921, 7.279], [8.406, 7.182, 8.316], [3.64, 8.767, 12.094], [0.491, 7.145, 8.208], [8.87, 4.67, 10.386], [7.83, 1.759, 10.155], [2.058, 3.404, 5.665], [9.74, 7.282, 9.255], [9.677, 6.101, 10.406], [7.166, 8.995, 10.149], [4.563, 2.6, 8.553], [2.3, 7.989, 11.66], [4.241, 2.24, 13.259], [7.342, 4.851, 10.933], [5.439, 8.671, 8.048], [10.015, 9.443, 11.407], [3.94, 5.146, 5.526], [1.858, 6.798, 5.935], [1.94, 6.796, 12.731], [4.308, 0.776, 6.225], [6.07, 5.867, 11.271], [3.934, 1.581, 18.717], [6.03, 9.64, 9.198], [7.02, 7.79, 6.142], [6.144, 9.622, 12.478], [4.079, 0.779, 12.576], [7.302, 1.797, 8.611], [9.85, 8.748, 9.94], [4.41, 7.724, 5.78], [0.564, 7.515, 6.612], [7.243, 8.688, 11.739], [9.622, 7.086, 5.984], [4.414, 2.258, 5.476], [2.902, 3.251, 10.815], [9.811, 0.567, 11.586], [1.221, 1.483, 9.097], [6.127, 2.892, 8.651], [3.434, 6.524, 6.262], [5.344, 5.191, 12.53], [3.928, 3.719, 7.599], [5.436, 10.142, 5.867], [4.317, 1.161, 7.816], [8.194, 6.815, 6.736], [3.628, 3.622, 6.01], [8.135, 2.38, 7.327], [2.876, 8.676, 20.43], [0.884, 2.815, 6.594], [3.536, 6.479, 7.872], [10.126, 1.449, 9.262], [1.424, 10.497, 6.673], [8.848, 4.271, 8.84], [2.868, 0.084, 5.937], [5.616, 8.594, 6.431], [0.937, 2.89, 15.836], [0.703, 9.109, 6.354], [6.811, 7.16, 11.869], [2.755, 4.73, 10.098], [4.874, 10.155, 10.23], [10.112, 3.799, 6.506], [4.158, 2.569, 10.082], [3.461, 6.122, 9.498], [1.507, 2.741, 8.11], [5.02, 6.13, 10.054], [8.765, 8.865, 12.305], [4.678, 9.984, 11.852], [2.594, 7.315, 10.212], [0.297, 5.519, 15.115], [4.93, 9.656, 19.179], [10.034, 0.637, 22.994], [8.286, 10.02, 22.708], [3.088, 3.712, 17.337], [6.534, 9.698, 24.519], [8.285, 7.297, 22.516], [8.282, 2.047, 22.508], [3.242, 4.852, 19.17], [7.75, 9.77, 16.265], [2.375, 0.692, 16.859], [4.783, 8.551, 24.097], [7.93, 3.891, 19.369], [9.927, 0.792, 20.893], [1.283, 8.553, 24.1], [1.283, 4.774, 22.71], [7.074, 5.301, 16.867], [4.783, 10.021, 22.705], [8.283, 3.298, 24.094], [8.687, 7.375, 15.736], [8.284, 4.772, 22.708], [8.505, 6.338, 19.046], [8.082, 7.866, 20.367], [3.035, 2.006, 24.464], [3.038, 7.257, 24.472], [7.977, 4.74, 14.242], [6.534, 5.886, 22.999], [10.001, 0.63, 15.438], [6.425, 9.501, 17.776], [9.788, 4.807, 17.21], [4.781, 4.773, 22.709], [6.53, 7.258, 24.467], [6.533, 2.006, 24.462], [3.102, 6.126, 20.805], [10.249, 6.033, 20.921], [4.78, 7.298, 22.512], [2.799, 3.406, 20.505], [4.781, 2.047, 22.508], [10.03, 2.005, 24.467], [1.283, 10.022, 22.707], [3.033, 0.637, 22.993], [1.28, 7.3, 22.518], [8.041, 9.545, 19.119], [8.374, 2.135, 20.267], [8.285, 8.55, 24.099], [9.85, 4.828, 19.331], [3.032, 9.699, 24.52], [1.28, 2.049, 22.51], [4.782, 3.298, 24.094], [10.035, 9.697, 24.523], [10.031, 7.255, 24.476], [1.336, 7.288, 20.411], [10.033, 5.888, 23.002], [1.196, 2.171, 20.406], [1.282, 3.3, 24.096], [6.535, 0.635, 22.992], [3.032, 5.888, 23.001], [0.331, 1.381, 17.185], [4.419, 6.239, 18.216], [6.427, 7.651, 18.88], [6.503, 1.463, 20.648], [3.004, 10.206, 19.076], [6.582, 5.492, 18.865], [4.657, 2.285, 20.422], [6.533, 4.446, 24.522], [5.154, 4.032, 19.496], [3.015, 0.868, 20.892], [1.124, 0.606, 19.053], [1.344, 5.769, 18.8], [10.033, 4.445, 24.524], [5.01, 7.946, 20.484], [3.031, 4.446, 24.524], [0.35, 8.356, 14.748], [2.643, 8.558, 17.804], [1.039, 9.031, 11.784], [3.066, 7.969, 15.027], [5.302, 0.711, 16.802], [9.184, 1.405, 18.474], [5.323, 8.298, 16.556], [9.555, 3.378, 11.167], [10.22, 8.522, 20.162], [3.834, 1.807, 16.689], [6.431, 6.214, 20.838], [9.818, 10.141, 19.31], [0.765, 3.188, 18.411], [9.497, 9.399, 15.862], [3.707, 7.495, 16.791], [1.519, 6.964, 14.569], [3.779, 2.266, 14.821], [5.834, 2.558, 13.292], [8.584, 5.59, 15.836], [10.359, 9.623, 17.47], [10.064, 3.34, 20.711], [1.216, 4.434, 16.707], [6.523, 8.849, 21.227], [6.545, 4.165, 13.376], [2.474, 5.907, 16.121], [3.246, 3.246, 12.4]]}, "structure_after_r2SCAN": {"cell_angstrom": [10.5, 10.5, 30.0], "elements": "O Si O O O O Si O O O Si O O Si O O Si Si Si O O Si O O O Si Si O Si O O O Si O O Si Si O O Si O Si O Si O O O O Si Si O O Si O O Si O O Si O O O O O O O Si O O O Si O O O Hf O O O O O Hf O O Hf O O Hf O O O Hf O O O Hf O O O Hf O Hf O O O O O O O O O O O Hf O O Hf Hf Hf O O Hf O O Hf Hf Hf Hf Hf Hf Hf O O O Hf Hf Hf O O O O O O Hf O O O O O O O O O O Nb O Ga O Nb Nb Nb O O Nb O O Nb O Ga O O", "tags": "01001000101100110111010010110011010010011000100000010010000101110110111111221222111211221221211221211122211212222211212222212122211111112111121211111111111111111111111111", "positions_angstrom": [[7.891, 5.193, 6.615], [9.366, 1.815, 10.64], [6.822, 0.282, 8.344], [1.609, 0.13, 8.295], [1.758, 2.074, 10.511], [0.536, 1.276, 6.174], [8.693, 3.921, 7.279], [8.406, 7.182, 8.316], [3.6, 8.636, 12.094], [0.491, 7.145, 8.208], [8.865, 4.669, 10.384], [7.831, 1.767, 10.152], [2.058, 3.404, 5.665], [9.74, 7.282, 9.255], [9.674, 6.101, 10.404], [7.15, 8.986, 10.158], [4.563, 2.6, 8.553], [2.227, 7.911, 11.65], [4.073, 2.109, 13.206], [7.329, 4.846, 10.901], [5.439, 8.671, 8.048], [9.982, 9.429, 11.42], [3.94, 5.146, 5.526], [1.858, 6.798, 5.935], [1.77, 6.655, 12.596], [4.308, 0.776, 6.225], [6.048, 5.841, 11.257], [3.604, 1.285, 18.565], [6.03, 9.64, 9.198], [7.02, 7.79, 6.142], [6.064, 9.588, 12.477], [3.886, 0.672, 12.483], [7.302, 1.797, 8.611], [9.82, 8.741, 9.949], [4.41, 7.724, 5.78], [0.564, 7.515, 6.612], [7.186, 8.671, 11.747], [9.622, 7.086, 5.984], [4.414, 2.258, 5.476], [2.881, 3.253, 10.798], [9.796, 0.555, 11.575], [1.221, 1.483, 9.097], [6.127, 2.892, 8.651], [3.434, 6.524, 6.262], [5.298, 5.117, 12.474], [3.928, 3.719, 7.599], [5.436, 10.142, 5.867], [4.317, 1.161, 7.816], [8.194, 6.815, 6.736], [3.628, 3.622, 6.01], [8.135, 2.38, 7.327], [2.52, 8.359, 20.248], [0.884, 2.815, 6.594], [3.536, 6.479, 7.872], [10.123, 1.453, 9.258], [1.424, 10.497, 6.673], [8.848, 4.271, 8.84], [2.868, 0.084, 5.937], [5.616, 8.594, 6.431], [0.652, 2.617, 15.676], [0.703, 9.109, 6.354], [6.768, 7.137, 11.878], [2.736, 4.728, 10.082], [4.835, 10.092, 10.217], [10.112, 3.799, 6.506], [4.152, 2.582, 10.081], [3.443, 6.123, 9.49], [1.507, 2.741, 8.11], [5.001, 6.127, 10.043], [8.709, 8.87, 12.31], [4.59, 9.891, 11.83], [2.55, 7.309, 10.172], [0.048, 5.265, 14.994], [4.615, 9.35, 19.05], [9.69, 0.315, 22.831], [7.943, 9.699, 22.544], [2.78, 3.432, 17.207], [6.191, 9.377, 24.356], [7.942, 6.975, 22.352], [7.938, 1.725, 22.344], [2.928, 4.551, 19.044], [7.446, 9.485, 16.149], [2.062, 0.414, 16.664], [4.44, 8.229, 23.933], [7.607, 3.573, 19.195], [9.604, 0.475, 20.722], [0.939, 8.231, 23.936], [0.939, 4.452, 22.546], [6.765, 5.016, 16.683], [4.44, 9.7, 22.541], [7.939, 2.976, 23.93], [8.426, 7.108, 15.581], [7.94, 4.45, 22.544], [8.187, 6.026, 18.89], [7.75, 7.565, 20.22], [2.691, 1.684, 24.3], [2.694, 6.935, 24.309], [7.886, 4.455, 14.097], [6.19, 5.564, 22.835], [9.693, 0.357, 15.295], [6.114, 9.194, 17.655], [9.489, 4.496, 17.058], [4.438, 4.452, 22.545], [6.187, 6.936, 24.304], [6.189, 1.684, 24.298], [2.764, 5.824, 20.658], [9.913, 5.716, 20.758], [4.436, 6.976, 22.349], [2.473, 3.1, 20.356], [4.438, 1.725, 22.344], [9.686, 1.683, 24.303], [0.939, 9.7, 22.544], [2.689, 0.315, 22.829], [0.936, 6.978, 22.354], [7.708, 9.286, 19.01], [8.049, 1.814, 20.094], [7.941, 8.228, 23.935], [9.521, 4.51, 19.18], [2.688, 9.377, 24.356], [0.936, 1.728, 22.346], [4.438, 2.976, 23.93], [9.692, 9.375, 24.36], [9.687, 6.933, 24.312], [0.991, 6.97, 20.256], [9.689, 5.566, 22.838], [0.876, 1.858, 20.246], [0.938, 2.978, 23.932], [6.192, 0.313, 22.828], [2.688, 5.566, 22.837], [0.03, 1.099, 17.028], [4.118, 5.97, 18.14], [6.139, 7.354, 18.733], [6.173, 1.169, 20.471], [2.694, 9.883, 18.924], [6.272, 5.176, 18.703], [4.333, 1.977, 20.274], [6.189, 4.124, 24.358], [4.833, 3.715, 19.337], [2.687, 0.556, 20.726], [0.813, 0.296, 18.881], [1.026, 5.458, 18.634], [9.689, 4.124, 24.36], [4.672, 7.612, 20.323], [2.688, 4.124, 24.36], [0.114, 8.087, 14.633], [2.361, 8.263, 17.622], [1.003, 9.0, 11.793], [2.822, 7.698, 14.885], [4.977, 0.389, 16.67], [8.884, 1.117, 18.303], [5.069, 7.957, 16.414], [9.555, 3.378, 11.158], [9.893, 8.216, 20.003], [3.534, 1.511, 16.575], [6.094, 5.892, 20.665], [9.507, 9.835, 19.143], [0.466, 2.881, 18.257], [9.182, 9.125, 15.702], [3.442, 7.187, 16.644], [1.271, 6.706, 14.436], [3.576, 2.1, 14.74], [5.668, 2.391, 13.212], [8.323, 5.325, 15.72], [10.028, 9.298, 17.318], [9.732, 3.017, 20.546], [0.938, 4.153, 16.553], [6.178, 8.512, 21.077], [6.418, 3.969, 13.258], [2.216, 5.63, 15.978], [3.158, 3.211, 12.387]]}, "run_times": ["melt and quench of 2 cells with the learned potential PET-MAD, 64 runs (170 atoms): 2,083 to 6,668 s each on 4 vCPUs (AMD EPYC, Intel Xeon).", "r²SCAN relaxation, 128 runs (170 atoms): 102 to 1,479 s each on 16 vCPUs (AMD EPYC, Intel Xeon).", "HSE06 single point, 4 runs (170 atoms): 487 to 857 s each on 16 vCPUs (AMD EPYC, Intel Xeon)."]}